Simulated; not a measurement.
{"material": "amorphous SiO₂/largely crystalline HfO₂ with an oxide layer of 75% Ga and 25% Sc", "family": "dipole layers between amorphous silica and largely crystalline hafnia", "design": {"dopant": "Sc", "codopant": "Ga", "share": 75}, "added_cations_1e14_per_cm2": {"Ga": 5.44, "Sc": 1.81}, "method": "Learned potentials made this structure. NEP89 quenched the two films, and PET-MAD relaxed them, and then, with every mass set to 25 u, melted the middle of the stack at 5000 K, held it at 3200 K for 4.5 ps, cooled it to 1400 K in 9 ps and then to 100 K, and relaxed it. r²SCAN at 500 eV (PAW, Γ point, dipole correction) then relaxed it for up to 12 steps, towards 0.12 eV/Å. Atoms tagged 0 stayed where the potentials put them, and those tagged 2 moved as one body. The undoped stacks' and crystalline oxides' values were calculated beforehand in the DFT code, with the same PAW files. A threshold shift is the vacuum step of a blank, which is the same stack with a layer of HfO₂, less this stack's.", "check_against_measurements": "This method missed its check: for six elements, differences between mean shifts were 0.32 V off, where 0.25 was allowed and predicting no change gives 0.44. That supports a large change's direction, and not its size. The other quantities are unchecked. No measured shift was compared for Ga. Measured with Sc alone, in other stacks: −0.05 V for a whole film of its oxide, with fixed charge taken out (Adachi et al., ECS Transactions 11(4), 157, 2007).", "limits": "There is no silicon channel, gate metal or fixed charge, and the layer was put at the interface by hand. The potentials have no explicit long-range electrostatics. PET-MAD's energies favour large dipoles more than r²SCAN's do, so it probably exaggerates differences between layers. The slab's free faces can set its gap. The melt's height is fixed by an assumed volume for each oxide, which the added thickness mostly repeats.", "note": "This is one small glass. Its step scatters from glass to glass by 0.6 to 1.2 V, depending on the layer, so only the mean of many is a prediction. A state's shares are as the DFT code divides it among the atoms, and another division would give other shares.", "zero_of_the_shifts": "The blank only adds HfO₂ to HfO₂, which should shift nothing, yet its vacuum step lies 0.26 ± 0.05 V from that of the stack with no layer, for an unknown cause. So the zero of these shifts is unsure by about that much, and those from the blank were mostly more negative than the measured ones.", "threshold_shift_of_all_cells_V": {"mean": 0.043, "standard_error": 0.068, "cells": 127, "mean_from_the_stack_with_no_layer": 0.308}, "r2SCAN": {"vacuum_step_hafnia_less_silica_eV": -0.7, "slab_gap_eV": 4.176, "highest_filled_state_shares": {"O": 0.96, "Si": 0.0, "Hf": 0.04, "Sc": 0.0, "Ga": 0.0}, "lowest_empty_state_shares": {"O": 0.53, "Si": 0.02, "Hf": 0.19, "Sc": 0.09, "Ga": 0.16}, "threshold_shift_V": -0.85, "largest_force_left_eV_per_angstrom": 0.058, "dopants": {"Ga": {"effective_coordination_number": 4.56, "oxygen_bond_angstrom": 1.92, "share_of_its_oxygens_on_Si": 0.13, "share_of_its_oxygens_on_Hf": 0.83}, "Sc": {"effective_coordination_number": 4.82, "oxygen_bond_angstrom": 2.084, "share_of_its_oxygens_on_Si": 0.45, "share_of_its_oxygens_on_Hf": 0.55}}, "Si_O_Si_bridges": 43, "oxygens_on_one_Si": 10, "O_O_bonds": 0}, "structure_from_the_learned_potentials": {"cell_angstrom": [10.5, 10.5, 29.0], "elements": "O O Si O O O O O O O Si O O O Si Si O O Si Si O O Si Si O O Si O Si Si O Si Si Si Si Si O Si Si O Si O Si O O O O O Si O O O O O O Si O O O O O O O Si O O Si O O O O O Hf O O Hf O O O O O Hf Hf Hf O Hf O O O O Hf O O O Hf O O Hf Hf O O O O O O O Hf O O O Hf Hf Hf O O O O O O O O Hf O O O Hf Hf Hf O Hf O Hf O O Hf O O O O Hf Hf Hf O O O O O O O O Sc Ga Ga O Ga Ga Sc O O Ga O O Ga O", "tags": "01011101001011010000100101111100011100000000010100001111011111011111100021121221221111222221221111221121121221112112212122112112122221121122122111111111111111111111", "positions_angstrom": [[8.918, 8.432, 8.614], [5.392, 0.921, 13.818], [9.775, 1.052, 7.381], [7.955, 10.069, 10.43], [9.937, 8.309, 11.168], [5.674, 0.561, 11.243], [4.837, 8.443, 8.212], [1.122, 6.329, 12.007], [6.283, 1.078, 8.828], [0.777, 1.049, 6.793], [5.128, 7.575, 13.362], [5.702, 6.305, 5.784], [0.993, 10.484, 10.807], [5.052, 6.776, 10.257], [7.134, 6.383, 6.656], [2.399, 9.955, 11.334], [3.78, 4.45, 5.529], [2.109, 9.531, 5.668], [1.842, 8.138, 6.51], [5.511, 2.351, 8.182], [5.354, 7.74, 14.994], [2.535, 3.349, 7.483], [4.111, 5.93, 6.18], [7.898, 3.855, 10.608], [6.579, 3.515, 7.96], [0.038, 8.117, 13.815], [0.475, 1.344, 10.146], [1.469, 3.29, 12.961], [0.541, 7.783, 12.248], [8.632, 8.582, 10.2], [4.159, 5.885, 7.804], [8.142, 3.76, 7.682], [2.794, 3.078, 9.052], [9.53, 7.154, 14.746], [0.125, 2.388, 12.883], [8.595, 4.427, 13.47], [8.94, 2.442, 7.081], [2.239, 0.499, 6.366], [9.228, 8.556, 7.024], [8.087, 7.658, 6.254], [5.133, 6.892, 8.647], [8.111, 5.044, 6.657], [3.501, 2.99, 6.218], [4.367, 2.756, 9.251], [4.866, 2.257, 6.708], [10.278, 2.228, 11.303], [2.849, 6.98, 5.861], [6.607, 4.842, 10.702], [3.508, 9.333, 8.542], [3.264, 0.193, 7.648], [6.653, 6.576, 8.198], [2.259, 8.384, 8.079], [7.618, 7.399, 10.59], [9.569, 3.148, 13.89], [5.213, 2.11, 16.447], [4.884, 0.112, 12.548], [0.204, 7.961, 6.566], [2.559, 4.238, 10.201], [7.546, 2.278, 10.755], [6.311, 6.712, 12.646], [3.267, 0.43, 12.292], [9.346, 5.803, 13.892], [8.663, 4.085, 9.193], [6.932, 0.841, 10.308], [3.371, 9.519, 10.132], [8.761, 4.401, 11.855], [6.444, 6.414, 11.064], [1.801, 1.9, 9.469], [1.101, 4.238, 15.787], [9.102, 10.183, 6.772], [2.8, 1.732, 5.436], [9.939, 0.973, 9.0], [10.308, 7.748, 23.138], [6.763, 4.197, 18.018], [10.216, 10.369, 18.652], [6.808, 2.5, 23.14], [0.134, 2.001, 17.206], [1.561, 3.793, 23.512], [3.308, 1.025, 21.75], [4.944, 5.129, 19.793], [10.306, 8.999, 21.554], [3.308, 2.499, 23.138], [1.533, 5.854, 17.22], [8.357, 5.696, 18.06], [3.382, 9.664, 14.825], [10.222, 8.555, 17.767], [8.558, 1.354, 23.564], [3.308, 6.276, 21.752], [6.809, 6.275, 21.752], [8.556, 9.043, 23.512], [8.558, 5.162, 22.039], [9.017, 2.399, 19.349], [10.309, 6.277, 21.748], [1.557, 1.352, 23.562], [1.504, 10.142, 14.491], [8.486, 4.816, 19.916], [5.254, 5.167, 16.176], [8.772, 1.028, 17.744], [3.308, 7.749, 23.139], [5.057, 1.353, 23.564], [9.155, 7.343, 18.772], [5.485, 9.939, 16.58], [10.307, 1.026, 21.752], [1.529, 7.66, 18.297], [3.202, 4.996, 17.862], [5.058, 6.603, 23.564], [6.894, 8.477, 16.339], [6.807, 8.998, 21.556], [10.307, 3.75, 21.558], [10.292, 7.04, 16.203], [4.899, 0.956, 18.276], [6.663, 3.613, 15.947], [6.809, 7.748, 23.139], [2.936, 2.057, 18.388], [8.124, 7.893, 14.913], [5.054, 3.793, 23.513], [8.554, 3.795, 23.514], [4.285, 7.61, 18.182], [6.808, 1.026, 21.752], [0.894, 9.822, 16.326], [8.56, 6.602, 23.564], [5.058, 10.412, 22.039], [4.811, 10.118, 19.809], [1.868, 10.302, 19.829], [3.308, 3.749, 21.554], [1.506, 0.68, 17.953], [7.035, 3.064, 19.613], [1.556, 10.413, 22.037], [5.066, 2.48, 19.64], [5.058, 5.163, 22.04], [5.057, 9.043, 23.512], [8.556, 10.414, 22.039], [6.807, 3.748, 21.556], [2.544, 1.442, 15.258], [3.249, 8.876, 19.451], [1.556, 9.043, 23.51], [8.469, 4.8, 16.214], [6.756, 6.916, 17.573], [3.308, 8.997, 21.555], [10.308, 2.499, 23.14], [3.385, 3.749, 19.454], [1.557, 5.163, 22.04], [1.556, 6.602, 23.564], [10.3, 4.742, 17.954], [0.371, 0.947, 13.553], [6.939, 1.208, 18.596], [3.837, 6.598, 13.242], [5.044, 8.998, 12.628], [3.238, 10.044, 17.678], [8.422, 9.594, 17.02], [2.51, 4.932, 12.049], [3.99, 5.68, 14.924], [4.433, 0.783, 15.336], [1.506, 4.491, 19.918], [2.212, 3.183, 14.738], [5.058, 5.893, 18.008], [3.763, 8.468, 16.366], [2.745, 6.737, 15.843], [3.523, 4.19, 14.004], [9.906, 3.525, 16.318], [7.132, 4.091, 14.046], [1.837, 8.843, 12.404], [10.232, 3.842, 19.645], [8.262, 2.3, 16.273]]}, "structure_after_r2SCAN": {"cell_angstrom": [10.5, 10.5, 29.0], "elements": "O O Si O O O O O O O Si O O O Si Si O O Si Si O O Si Si O O Si O Si Si O Si Si Si Si Si O Si Si O Si O Si O O O O O Si O O O O O O Si O O O O O O O Si O O Si O O O O O Hf O O Hf O O O O O Hf Hf Hf O Hf O O O O Hf O O O Hf O O Hf Hf O O O O O O O Hf O O O Hf Hf Hf O O O O O O O O Hf O O O Hf Hf Hf O Hf O Hf O O Hf O O O O Hf Hf Hf O O O O O O O O Sc Ga Ga O Ga Ga Sc O O Ga O O Ga O", "tags": "01011101001011010000100101111100011100000000010100001111011111011111100021121221221111222221221111221121121221112112212122112112122221121122122111111111111111111111", "positions_angstrom": [[8.918, 8.432, 8.614], [5.379, 0.7, 13.835], [9.775, 1.052, 7.381], [7.952, 10.037, 10.418], [9.908, 8.248, 11.159], [5.667, 0.448, 11.245], [4.837, 8.443, 8.212], [1.056, 6.21, 11.975], [6.283, 1.078, 8.828], [0.777, 1.049, 6.793], [5.035, 7.391, 13.312], [5.702, 6.305, 5.784], [1.005, 10.407, 10.755], [5.039, 6.747, 10.247], [7.134, 6.383, 6.656], [2.377, 9.855, 11.33], [3.78, 4.45, 5.529], [2.109, 9.531, 5.668], [1.842, 8.138, 6.51], [5.511, 2.351, 8.182], [5.238, 7.464, 14.952], [2.535, 3.349, 7.483], [4.111, 5.93, 6.18], [7.881, 3.806, 10.592], [6.579, 3.515, 7.96], [-0.021, 7.943, 13.797], [0.497, 1.291, 10.135], [1.415, 3.116, 12.949], [0.49, 7.663, 12.225], [8.61, 8.546, 10.198], [4.159, 5.885, 7.804], [8.142, 3.76, 7.682], [2.794, 3.078, 9.052], [9.468, 6.962, 14.719], [0.078, 2.208, 12.878], [8.539, 4.243, 13.467], [8.94, 2.442, 7.081], [2.239, 0.499, 6.366], [9.228, 8.556, 7.024], [8.087, 7.658, 6.254], [5.133, 6.892, 8.647], [8.111, 5.044, 6.657], [3.501, 2.99, 6.218], [4.367, 2.756, 9.251], [4.866, 2.257, 6.708], [10.241, 2.107, 11.298], [2.849, 6.98, 5.861], [6.595, 4.797, 10.65], [3.508, 9.333, 8.542], [3.264, 0.193, 7.648], [6.653, 6.576, 8.198], [2.259, 8.384, 8.079], [7.589, 7.37, 10.593], [9.493, 2.943, 13.86], [5.137, 1.813, 16.436], [4.865, -0.045, 12.53], [0.204, 7.961, 6.566], [2.533, 4.221, 10.193], [7.516, 2.235, 10.751], [6.265, 6.58, 12.625], [3.253, 0.309, 12.297], [9.324, 5.591, 13.906], [8.663, 4.085, 9.193], [6.913, 0.795, 10.309], [3.374, 9.459, 10.134], [8.73, 4.307, 11.857], [6.426, 6.356, 11.038], [1.82, 1.88, 9.477], [1.032, 3.948, 15.751], [9.102, 10.183, 6.772], [2.8, 1.732, 5.436], [9.939, 0.973, 9.0], [10.211, 7.326, 23.084], [6.681, 3.88, 17.941], [10.112, 10.071, 18.615], [6.711, 2.078, 23.086], [0.049, 1.692, 17.16], [1.464, 3.371, 23.458], [3.211, 0.603, 21.696], [4.88, 4.754, 19.731], [10.209, 8.578, 21.5], [3.211, 2.077, 23.084], [1.452, 5.534, 17.172], [8.266, 5.38, 18.024], [3.301, 9.409, 14.793], [10.132, 8.24, 17.78], [8.461, 0.932, 23.51], [3.211, 5.854, 21.698], [6.712, 5.853, 21.698], [8.459, 8.621, 23.458], [8.461, 4.741, 21.985], [8.913, 2.07, 19.275], [10.212, 5.855, 21.694], [1.46, 0.93, 23.508], [1.433, 9.933, 14.475], [8.383, 4.462, 19.862], [5.179, 4.872, 16.127], [8.666, 0.704, 17.677], [3.211, 7.327, 23.085], [4.96, 0.931, 23.51], [9.056, 7.022, 18.759], [5.39, 9.634, 16.544], [10.21, 0.604, 21.698], [1.45, 7.335, 18.26], [3.108, 4.669, 17.821], [4.962, 6.181, 23.51], [6.802, 8.176, 16.307], [6.71, 8.576, 21.502], [10.21, 3.328, 21.504], [10.204, 6.803, 16.176], [4.81, 0.602, 18.251], [6.582, 3.314, 15.882], [6.712, 7.326, 23.085], [2.847, 1.712, 18.353], [8.046, 7.676, 14.857], [4.957, 3.372, 23.459], [8.457, 3.373, 23.46], [4.202, 7.273, 18.109], [6.711, 0.604, 21.698], [0.825, 9.532, 16.295], [8.463, 6.18, 23.51], [4.961, 9.99, 21.985], [4.721, 9.749, 19.766], [1.768, 9.919, 19.786], [3.211, 3.327, 21.5], [1.409, 0.355, 17.93], [6.926, 2.733, 19.539], [1.46, 9.991, 21.983], [4.976, 2.129, 19.592], [4.961, 4.741, 21.986], [4.96, 8.621, 23.458], [8.459, 9.992, 21.985], [6.71, 3.326, 21.502], [2.496, 1.2, 15.207], [3.153, 8.512, 19.41], [1.459, 8.622, 23.456], [8.403, 4.5, 16.169], [6.678, 6.608, 17.517], [3.211, 8.576, 21.501], [10.211, 2.077, 23.086], [3.299, 3.392, 19.398], [1.46, 4.741, 21.986], [1.46, 6.181, 23.51], [10.219, 4.447, 17.917], [0.319, 0.756, 13.524], [6.848, 0.866, 18.547], [3.763, 6.389, 13.163], [4.968, 8.833, 12.603], [3.146, 9.712, 17.652], [8.325, 9.259, 17.016], [2.446, 4.81, 12.069], [3.96, 5.461, 14.87], [4.372, 0.501, 15.318], [1.411, 4.093, 19.862], [2.187, 2.948, 14.697], [4.974, 5.559, 17.961], [3.637, 8.172, 16.328], [2.651, 6.435, 15.782], [3.49, 3.969, 13.958], [9.831, 3.221, 16.28], [7.065, 3.884, 13.998], [1.782, 8.731, 12.374], [10.132, 3.487, 19.586], [8.168, 1.991, 16.211]]}, "run_times": ["melt and quench of 2 cells with the learned potential PET-MAD, 64 runs (164 atoms): 2,055 to 5,384 s each on 4 vCPUs (AMD EPYC, Intel Xeon).", "r²SCAN relaxation, 128 runs (164 atoms): 103 to 858 s each on 16 vCPUs (AMD EPYC, Intel Xeon).", "HSE06 single point, 4 runs (164 atoms): 388 to 704 s each on 16 vCPUs (AMD EPYC, Intel Xeon)."]}